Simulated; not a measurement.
{"formula": "Tl2AgAl3F12", "space_group": "R-3m", "property": "effective masses", "method": {"name": "r²SCAN without spin–orbit coupling or phonons, as the bare bands' conductivity masses, averaged over each edge's carriers at 300 K", "program": "The DFT code and BoltzTraP2 26.3.1"}, "notes": ["A carrier's mass is the harmonic mean over directions.", "The distance to the next band is the least at one k-point, among the states within 0.1 eV of the edge.", "A density-of-states mass gives the effective density of states at 300 K, and can lie under the conductivity mass where a band isn't parabolic.", "Spin–orbit coupling on its heavy atoms can change the masses markedly.", "Spin–orbit coupling splits a degenerate valence top, and can make the holes' density-of-states mass lighter.", "Values are capped at 50 mₑ. A heavier mass is only rough, and the interpolation's noise can make it far too light.", "Coordinates of k are in the reciprocal axes of the conventional cell.", "The remaining notes are on the crystal's structure and ground state.", "r²SCAN puts Cu's and Ag's filled d levels too high, so such a compound's gap is typically 1 to 2 eV too narrow, and can close.", "With spin–orbit coupling a gap in r²SCAN is usually too narrow, so it needn't be nearer the real one than the gap without."], "caution": "Some of these results are doubtful; see the notes after them.", "structure": {"cell": {"a": 7.014, "c": 17.598}, "sites": [["Tl", "6c", 0, 0, 0.3723], ["Ag", "3a", 0, 0, 0], ["Al", "9d", 0.5, 0, 0.5], ["F", "18h", 0.1239, 0.8761, 0.1594], ["F", "18h", 0.1537, 0.8463, 0.7331]], "relaxed_in": "r²SCAN", "starting_structure": "a calculated one from the Alexandria database"}, "values": {"electron_mass_mₑ": 1.4, "electron_masses_by_direction_mₑ": {"in the ab plane": 1.1, "along c": 2.4}, "electron_density_of_states_mass_mₑ": 4.9, "effective_density_of_conduction_states_at_300_K_per_cm3": 2.8e+20, "conduction_bottom_at": "zone-boundary point k = (0.5, 0, 0.5)", "distance_to_the_next_conduction_band_eV": 0.74, "hole_mass_mₑ": "over 50", "hole_masses_by_direction_mₑ": {"in the ab plane": "over 50", "along c": "over 50"}, "hole_density_of_states_mass_mₑ": 40, "effective_density_of_valence_states_at_300_K_per_cm3": 6.3e+21, "valence_top_at": "zone-boundary point k = (0, 0, 1.5)", "distance_to_the_next_valence_band_eV": 0.0}, "ground_state": {"method": "r²SCAN", "program": "dft", "energy_above_hull_meV_per_atom": 0, "magnetic_order": "none"}, "notes_on_the_results": {"notes": ["Holes, whose edge lies at the zone-boundary point k = (0, 0, 1.5): 68 mₑ in the ab plane and 130 along c, with a harmonic mean of 81. Their density-of-states mass, with all bands and valleys, is 39.8 mₑ. Two bands meet at the edge, to within 5 meV."], "on_the_method": {"known_error": "We have no test on bands as narrow as its holes', whose masses depend strongly on the functional, and whose real carriers often hop as small polarons."}}, "run_times": {"this_property": ["r²SCAN single point with band energies, 2 runs (18 atoms, 50 k-points): 6 s (bands at 1 k-point) and 14 s (bands at 32 k-points) on 4 vCPUs (AMD EPYC).", "r²SCAN single point with band energies, 4 runs (18 atoms, 50 k-points): from 9 s (bands at 160 k-points) to 20 s (bands at 320 k-points) on 16 vCPUs, summing to 61 s.", "BoltzTraP2, band interpolation and Boltzmann transport (18 atoms, 3 bands, 406 irreducible k-points): 4 s on 4 vCPUs (Intel Xeon).", "Together these used 18 vCPU-minutes."]}}